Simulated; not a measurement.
{"formula": "Sr3O(CO4)", "space_group": "I4/mcm", "property": "relaxed structure and formation energy", "method": {"name": "r²SCAN", "program": "dft", "known_error": "On oxides and halides in our tests, it missed measured formation enthalpies by 0.07 eV per atom and volumes by 1% on average. Its competing phases and elements may have used any of our builds. Put on one zero, their energies agreed within 0.13 meV per atom in nine of ten, but about one magnetic run in fifty ended in another state."}, "notes": ["The hull is built from a list of measured and predicted phases of these elements, in the same method. Most of those were relaxed by a learned potential and then loosely by DFT, which in a few left the potential's cell as it was.", "A label such as Sr1 counts that element's sites, in the structure's order.", "Our list of phases has no other structure of this formula, so none was compared.", "The gap in r²SCAN is typically 20 to 30% too narrow, by our tests."], "values": {"formation_energy_eV_per_atom": -2.62, "energy_above_hull_meV_per_atom": 71, "cohesive_energy_eV_per_atom": 5.64, "band_gap_eV": 5.47, "gap_is_direct": true, "least_direct_gap_eV": 5.47, "density_g_per_cm3": 5.06, "volume_Å3_per_atom": 12.94, "magnetic_order": "none", "dimensions_of_bonding": 3, "is_polar": false, "nearest_neighbours_Å": {"C–O": 1.41, "Sr–O": 2.5}, "neighbours": {"Sr1": "10 O (2 at 2.51 and 8 at 2.85 Å, the nearest two 180° apart)", "Sr2": "8 O (2 at 2.50, 2 at 2.56 and 4 at 2.68 Å) [2 more O at 3.39 Å]", "C": "4 O at 1.41 Å", "O1": "6 Sr (4 at 2.50 and 2 at 2.51 Å)", "O2": "1 C at 1.41 Å and 5 Sr (1 at 2.56, 2 at 2.68 and 2 at 2.85 Å)"}, "shortest_distances_of_other_pairs_Å": {"Sr–Sr": 3.5}, "lowest_mixture_of_other_formulas": [{"formula": "SrCO3", "space_group": "Pnma", "share_of_atoms": 0.556, "formation_energy_eV_per_atom": -2.464, "structure_is_from": "the Materials Project"}, {"formula": "SrO", "space_group": "Fm-3m", "share_of_atoms": 0.444, "formation_energy_eV_per_atom": -2.976, "structure_is_from": "the Materials Project"}], "energy_above_that_mixture_meV_per_atom": 71}, "structure": {"cell": {"a": 6.816, "c": 10.023}, "sites": [["Sr", "4a", 0, 0, 0.25], ["Sr", "8h", 0.1814, 0.6814, 0], ["C", "4b", 0, 0.5, 0.25], ["O", "4c", 0, 0, 0], ["O", "16l", 0.1182, 0.6182, 0.3328]], "relaxed_in": "r²SCAN", "before_relaxation": {"source": "a guess, made by putting other elements into a known structure and scaling its cell", "space_group": "I4/mcm", "cell": {"a": 6.832, "c": 10.729}, "sites": [["Sr", "4a", 0, 0, 0.25], ["Sr", "8h", 0.1834, 0.6834, 0], ["C", "4b", 0, 0.5, 0.25], ["O", "4c", 0, 0, 0], ["O", "16l", 0.1328, 0.6328, 0.3423]]}}, "notes_on_the_results": {"notes": ["DFT reaches this structure both by itself and after a learned potential has taken the relaxation's first steps. No distortion of lower symmetry was looked for, except any that an order of spins or orbitals brings, so the crystal may be unstable against one.", "Through its 10 O, Sr1 shares faces with 8 Sr, edges with 4 Sr and 4 C, and corners with 10 Sr. Through its 8 O, Sr2 shares faces with 9 Sr, edges with 2 C, and corners with 6 Sr and 2 C. Through its 4 O, C shares edges with 8 Sr, and corners with 4 Sr.", "The formation energy is relative to fcc Sr (ferromagnetic in r²SCAN, unlike the real metal; the moments lower that metal by about 8 meV per Sr atom), graphite and O₂ molecules.", "No moments survive from a start with parallel spins.", "The band gap is direct, at the zone-boundary point k = (0, 0, 1). Here k is in the reciprocal axes of the conventional cell."]}, "run_times": {"relaxation_and_ground_state": ["The learned potential PET-MAD, first guess at the structure, which DFT may not use (18 atoms): 15 s on 4 vCPUs (AMD EPYC).", "r²SCAN single point, 3 runs (18 atoms): from 12 s (75 k-points, spin-polarised) to 14 s (200 k-points) on 4 vCPUs (AMD EPYC), summing to 39 s.", "r²SCAN relaxation, 3 runs (18 atoms): from 6 s (3×3×3 k-mesh, 2 steps) to 11 s (75 k-points, 7 steps) on 4 vCPUs (AMD EPYC), summing to 24 s.", "r²SCAN single point with band energies, 2 runs (18 atoms, 75 k-points): 11 s (bands at 10 k-points) and 17 s (bands at 34 k-points) on 4 vCPUs (AMD EPYC).", "Together these used 7.1 vCPU-minutes."]}}